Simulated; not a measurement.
{"formula": "RbSc5Te8", "space_group": "C2/m", "property": "Seebeck coefficient against doping and temperature", "of": {"carriers": "holes"}, "method": {"name": "Boltzmann equation at a constant relaxation time, on HSE06's bands with spin–orbit coupling, as our own script fitted them to its levels and r²SCAN's", "program": "The DFT code and BoltzTraP2 26.3.1", "known_error": "In our tests on 16 doped crystals with gaps under 1 eV in r²SCAN, it missed 66 measured coefficients by 20 μV/K in the median, and nine in ten by under 70. Our checks add no k-points between the lines that a note describes, so a value can occasionally be off by several times what they show, above all where many bands cross near an edge, as in a supercell."}, "notes": ["Each mass is that of one parabolic band with as many holes and the same conductivity or Seebeck coefficient. Those are of the holes alone, and count the undoped crystal's own among them.", "The values without an axis are for grains of all orientations side by side. In so low a symmetry the axes are the conductivity's principal ones, which are found anew at each doping and temperature.", "While one sign of carrier conducts, the coefficient depends on how the relaxation time changes with energy, and not on its length. The second set of values has scattering in proportion to the density of states, which in doped crystals missed measurements by more, nearly always falling short, and sometimes had the wrong sign.", "Doping only moves the Fermi level in the static crystal's bands, which is crude at 10²¹ per cm³. Phonon drag and polarons are left out, and whether the crystal can be so doped or so heated isn't calculated.", "The remaining notes are on the crystal's structure and ground state.", "Without spin–orbit coupling, a narrow gap in r²SCAN+rVV10 of a compound of Sb, Te, Hg or Tl can be too wide as well as too narrow.", "With spin–orbit coupling a gap in r²SCAN+rVV10 is usually too narrow, so it needn't be nearer the real one than the gap without."], "caution": "Some of these results are doubtful; see the notes after them.", "structure": {"cell": {"a": 21.342, "b": 4.149, "c": 10.239, "beta": 104.3}, "sites": [["Rb", "2a", 0, 0, 0], ["Sc", "2d", 0, 0.5, 0.5], ["Sc", "4i", 0.1557, 0, 0.4766], ["Sc", "4i", 0.2052, 0, 0.845], ["Te", "4i", 0.0749, 0, 0.6659], ["Te", "4i", 0.2623, 0, 0.3415], ["Te", "4i", 0.3361, 0, 0.0015], ["Te", "4i", 0.4156, 0, 0.6865]], "relaxed_in": "r²SCAN+rVV10", "starting_structure": "a calculated one from the Materials Project"}, "values": {"net_doping_per_cm3": [1e+18, 1e+19, 1e+20, 1e+21], "seebeck_coefficient_microvolt_per_K": {"300 K": [359, 183, 83, 16], "600 K": [488, 299, 143, 30], "900 K": [286, 357, 187, 45]}, "seebeck_coefficient_with_scattering_by_density_of_states_microvolt_per_K": {"300 K": [284, 108, 28, 8], "600 K": [391, 202, 67, 11], "900 K": [374, 268, 107, 15]}, "seebeck_coefficient_by_axis_microvolt_per_K": {"best conducting": {"300 K": [355, 176, 73, 22], "600 K": [474, 286, 135, 43], "900 K": [225, 347, 185, 62]}, "second": {"300 K": [368, 194, 93, 4], "600 K": [502, 313, 148, 11], "900 K": [363, 364, 184, 19]}, "third": {"300 K": [360, 186, 94, 16], "600 K": [501, 314, 158, 27], "900 K": [328, 374, 202, 37]}}, "conductivity_over_relaxation_time_1e18_per_ohm_m_s": {"300 K": [0.087, 0.81, 6.2, 35], "600 K": [0.07, 0.67, 5.8, 34], "900 K": [0.13, 0.59, 5.3, 32]}, "conductivity_over_relaxation_time_by_axis_1e18_per_ohm_m_s": {"best conducting": {"300 K": [0.15, 1.4, 9.1, 53], "600 K": [0.11, 1.1, 8.3, 52], "900 K": [0.2, 0.88, 7.5, 51]}, "second": {"300 K": [0.083, 0.78, 7.2, 34], "600 K": [0.073, 0.72, 6.7, 32], "900 K": [0.13, 0.66, 6.0, 30]}, "third": {"300 K": [0.031, 0.28, 2.4, 19], "600 K": [0.026, 0.25, 2.3, 17], "900 K": [0.05, 0.24, 2.2, 16]}}, "undoped_seebeck_coefficient_microvolt_per_K": {"600 K": 178, "900 K": 127}, "undoped_seebeck_coefficient_with_scattering_by_density_of_states_microvolt_per_K": {"600 K": 539, "900 K": 360}, "undoped_seebeck_coefficient_by_axis_microvolt_per_K": {"best conducting": {"600 K": 109, "900 K": 43}, "second": {"600 K": 311, "900 K": 247}, "third": {"600 K": 152, "900 K": 184}}, "undoped_conductivity_over_relaxation_time_1e18_per_ohm_m_s": {"600 K": 0.0057, "900 K": 0.1}, "undoped_conductivity_over_relaxation_time_by_axis_1e18_per_ohm_m_s": {"best conducting": {"600 K": 0.0094, "900 K": 0.17}, "second": {"600 K": 0.0054, "900 K": 0.1}, "third": {"600 K": 0.0022, "900 K": 0.04}}, "undoped_carriers_of_each_sign_per_cm3": {"600 K": 5.3e+16, "900 K": 1.2e+18}, "fermi_level_below_the_valence_band_top_eV": {"300 K": [-0.04, 0.03, 0.16, 0.48], "600 K": [-0.15, -0.03, 0.13, 0.47], "900 K": [-0.25, -0.11, 0.09, 0.47]}, "conductivity_mass_in_electron_masses": {"300 K": [0.32, 0.35, 0.45, 0.8], "600 K": [0.41, 0.42, 0.49, 0.83], "900 K": [0.48, 0.49, 0.54, 0.88]}, "seebeck_mass_in_electron_masses": {"300 K": [0.35, 0.39, 0.63, 0.52], "600 K": [0.49, 0.51, 0.61, 0.5], "900 K": [0.56, 0.57, 0.62, 0.5]}, "highest_power_factor_over_relaxation_time_1e10_W_per_m_K2_s": {"300 K": 4.3, "600 K": 12, "900 K": 19}, "doping_at_that_power_factor_per_cm3": {"300 K": 1e+20, "600 K": 1e+20, "900 K": 2e+20}, "seebeck_coefficient_at_that_power_factor_microvolt_per_K": {"300 K": 82, "600 K": 128, "900 K": 150}, "with_a_coefficient_of_at_least_100_microvolt_per_K": {"highest_power_factor_over_relaxation_time_1e10_W_per_m_K2_s": {"300 K": 4.0}, "doping_at_that_power_factor_per_cm3": {"300 K": 6e+19}, "seebeck_coefficient_at_that_power_factor_microvolt_per_K": {"300 K": 101}}, "gap_of_these_bands_eV": 0.71}, "ground_state": {"method": "r²SCAN+rVV10", "program": "dft", "energy_above_hull_meV_per_atom": 0, "magnetic_order": "none"}, "notes_on_the_results": {"notes": ["The bands are r²SCAN's, corrected by a fit to HSE06's own levels at 36 k-points. Near the edges the fit misses a point that is left out of it by about 2 meV, on average.", "The bands have a gap of 0.71 eV, against a gap of 0.36 eV in r²SCAN with spin–orbit coupling. HSE06 was made self-consistent on a thin k-mesh, which can widen a narrow gap by about 0.05 eV.", "Within 0.3 eV of their top, the valence bands have maxima at Γ (one valley) and at Γ (one valley, 0.13 eV lower).", "The sums count the calculated bands' states within 1.2 eV of the band edges, with BoltzTraP2's limit on the Fermi function's argument (fd._FD_XMAX) set to 60. For the second set, our script finds the mean squared velocity at each energy in bins of 0.005 meV, on up to eight randomly shifted k-meshes.", "BoltzTraP2 interpolated the bands from 635 k-points that symmetry leaves distinct, and misses further points near the edges by about 1 meV. The crystal's lattice planes lie up to 10.3 Å apart, so each k-point near a band edge was put on a line of 12 across the zone, at right angles to those planes. As a check, the sums were repeated with lines of half as many, and with a Fourier series that is smoother from one line to the next, each time with other random shifts. That changes the given tables of Seebeck coefficients and conductivities by 4% or less, with a coefficient's size taken as at least 86 μV/K and at most 500.", "The undoped crystal's own electrons and holes change the coefficient by 10 μV/K or more up to 10¹⁸ per cm³ at 900 K, and the second set's often at heavier doping and lower temperature too. Those values hang on the gap, and on giving electrons and holes the same relaxation time.", "The undoped values hang on the gap, and the coefficient above all on the assumption that electrons and holes have the same relaxation time. At 600 K they hold only for a perfect crystal, since a real one's defects can outnumber so few carriers. At 300 K so few carriers cross the gap that they aren't given.", "The highest power factor is sought among the dopings of 10¹⁷ to 10²¹ per cm³ that give the coefficient the carriers' own sign, and leave the Fermi level within 0.5 eV of the gap. At 300 K its coefficient is under 100 μV/K in size, so the carriers' own conduction of heat would leave a poor thermoelectric."]}, "run_times": {"this_property": ["r²SCAN single point (14 atoms, 24 k-points): 12 s on 4 vCPUs (AMD EPYC).", "r²SCAN single point (14 atoms, 108 k-points): 9 s on 16 vCPUs (AMD EPYC).", "r²SCAN single point with band energies, 3 runs (14 atoms, 60 k-points): from 11 s (bands at 22 k-points) to 23 s (bands at 131 k-points) on 16 vCPUs (AMD EPYC), summing to 47 s.", "r²SCAN+SOC single point with band energies, 7 runs (14 atoms, 60 k-points): from 19 s (bands at 6 k-points) to 61 s (bands at 64 k-points) on 16 vCPUs (AMD EPYC), summing to 5.2 min.", "Gaussian-process model of a hybrid's correction to the bands, 3 runs: 2 s each on 4 vCPUs (AMD EPYC), summing to 6 s.", "HSE06+SOC single point with band energies, 4 runs (14 atoms, 10 k-points, light settings): from 62 s (bands at 6 k-points) to 2.4 min (bands at 9 k-points) on 32 vCPUs, summing to 6.4 min.", "r²SCAN+SOC single point with band energies, 5 runs (14 atoms, 60 k-points): from 66 s to 5.5 min (both of those: bands at 70 k-points) on 16 vCPUs (Intel Xeon), summing to 10 min.", "BoltzTraP2, band interpolation and Boltzmann transport, 3 runs (14 atoms, 11 bands): from 8 s (635 irreducible k-points) to 12 s (484 irreducible k-points) on 4 vCPUs (AMD EPYC), summing to 29 s.", "BoltzTraP2, band interpolation and search for valleys (14 atoms, 11 bands, 294 irreducible k-points): 4 s on 4 vCPUs (AMD EPYC).", "Together these used 7.9 vCPU-hours."]}}